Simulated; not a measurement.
{"defect": "interstitial H", "place": "3.7 Å into the Si₀.₇₅Ge₀.₂₅ from interface 1, the upper (001) face of Si₀.₇₅Ge₀.₂₅ under SiO₂", "stack": "HfO₂/SiO₂ on Si₀.₇₅Ge₀.₂₅(001)", "series": ["interstitial H in a stack of HfO₂/SiO₂ on Si₀.₇₅Ge₀.₂₅(001), by its depth at interface 1, the upper (001) face of Si₀.₇₅Ge₀.₂₅ under SiO₂"], "model": "The clean cell has 289 atoms and is 10.9 × 10.9 Å in the plane. It repeats 16 Å of Si₀.₇₅Ge₀.₂₅, 6 Å of amorphous SiO₂, 10 Å of amorphous HfO₂ and 6 Å of amorphous SiO₂, with no vacuum. The cell is a periodic stack of 16 Å of Si₀.₇₅Ge₀.₂₅(001), at Si's r²SCAN lattice in the plane, and 10 Å of amorphous HfO₂, of about 9.5 g/cm³, with 6 Å of amorphous SiO₂ between them on each side. The alloy is ordered, and its outermost plane on each face is all Si. The channel's two faces have 24 Si–O and 4 Si–H bonds, and 2 Si–Si between their own atoms. The film has just enough oxygen to close every shell. The learned potentials NEP89 and PET-MAD melted the film and cooled it over about 160 ps, with restraints that kept the faces' chosen bonds, the layers and a small dipole, and kept it from crystallising. It was chosen from several such quenches for a clean gap and a weak field in the channel, in r²SCAN, as HfO₂/SiO₂ on Si(001), whose elements were then changed. r²SCAN made and undid 12 defects in it, to let it settle, and relaxed its atoms and its period. A real interface has many local structures, and this is only one model.", "method": "Plane-wave PAW DFT in our DFT code, with waves that fade out about a cutoff of 510 eV and end at 561, the one k-point (¼, ¼, ¼) and 0.01 eV of Gaussian smearing. The meta-GGA r²SCAN and the screened hybrid HSE06 each relaxed all the atoms, at a fixed lattice. The learned potential PET-MAD, which knows no charge, relaxed 60 starts near this site and proposed 24 forms. Rough neutral single points, and then the relaxed states' orbitals, suggested which charges could be stable with the Fermi level between about -0.2 and 1.2 eV on HSE06's scale below. No charge past ±4 was tried, nor past ±2 in a cell that differs from the clean one only by an O atom or an added H. r²SCAN relaxed the likeliest forms, and some that were built by rule, with the charge +1, 0 or −1. In each charge that it held, it also relaxed any new form among the lowest two that another learned potential found from those forms and 32 or more distortions. That search had two rounds, whose starts and forms are counted together, repeats included. The second had more and other distortions, and handed up to twice as many forms to r²SCAN. HSE06 relaxed the lowest of them and further starts, with the charge +1, 0 or −1. Each charge's lowest state was then solved again, in every functional, with a free spin and a search for lower electronic states. A charge counts only if it stays at the defect. Its periodic images are removed by this study's own solution of Komsa and Pasquarello's model, with a Gaussian charge and a fitted dipole between layers of calculated permittivity, lined up at the far atoms. As a check, HSE06 relaxed each state again in a cell of twice the area, without that search. A layer's band edges are calculated apart, in the same functional on a k-mesh, and lined up by the potential at its inner atoms. They are the bulk material's, and lack a thin layer's confinement, though a monolayer's are those of the lone sheet. A crystal's have r²SCAN's shift from spin–orbit coupling, which nothing else has, and a glass's lie in the tails of its bands. No energy has vibrations or temperature.", "known_errors": "Against 10 measured levels of dangling bonds at Si and SiC under SiO₂, HSE06 was 0.58 eV off on average (28% of the gap). That failed our check, as it did no better between like cases than predicting no change. On Si its +1/0 levels were on average 0.31 eV too low (28%), and its 0/−1 levels 0.13 eV too high (12%). On SiC those of a C adatom over a second-layer C, which may not be the measured centre, were 2.01 eV too high (62%). Against 46 measured levels of main-group defects in bulk crystals, placed in the middle of such stacks' channels, HSE06 gave a value for 43, and was 0.13 eV off on average (7% of the gap). That missed our marks, but beat predicting no change between like cases. Against 24 measured levels of transition metals placed likewise, HSE06 was 0.18 eV off on average (13% of the gap). That passed our check. Against 9 measured levels in insulators, which are less surely assigned, HSE06 gave a value for 7, and was 0.54 eV off on average (8% of the insulator's calculated gap), mostly too low. That missed our marks, but beat predicting no change between like cases. Against 36 measured valence offsets at insulators, HSE06 was 0.73 eV off on average (36% of their size), mostly too low. That missed our marks, but beat predicting no change between like cases. HSE06's isotropic hyperfine couplings were a median of 22% from 9 measured ones. That missed our marks, but beat predicting no change between like cases. This stack's HSE06 barrier for holes from amorphous HfO₂ into amorphous SiO₂, as a mean over its interfaces, is 0.54 eV (53%) under the median of 2 laboratories' measurements. A 4×4 k-mesh moved r²SCAN's formation energies of seven defects by up to 0.03 eV (about 1%) in a stack on Si that is 12 Å wide, and a Si vacancy's by 0.18 eV (about 5%) in one of 11 Å. The search for forms had one round unless the method says two, and it can miss a lower one, above all in a glass. After one round, a harder search put some charge over 0.1 eV lower in r²SCAN in 18 of 70 random defects, by 0.55 eV on average (19% of those formation energies) and up to 1.3. After two, a third round did so in 8 of 50 others, by 0.47 eV on average (23% of those formation energies) and up to 1.0. A state with fewer than two unpaired electrons had our DFT code's light search for lower electronic states, and its standard one lowered none of 180 such states. In 139 defects, VASP's r²SCAN levels on the same structures differed by 0.02 eV on average (0.8% of the first layer's HSE06 gap).", "conventions": "Edges, levels and orbitals count from each functional's own valence edge of Si₀.₇₅Ge₀.₂₅, where that layer comes nearest to the defect. A formation energy has the Fermi level there, and exchanges atoms with H₂ molecules. Atoms keep their numbers in the clean stack. The near atoms' places count from the defect's centre, with z across the layers. Each is at its periodic image nearest that, so a bond may cross the cell's edge. An IAO charge is an atom's charge in our DFT code's intrinsic atomic orbitals. A distortion includes any shift of whole layers against each other, which so small a cell can exaggerate.", "band_edges_eV": {"HSE06": {"Si₀.₇₅Ge₀.₂₅": {"valence": 0.0, "conduction": 0.91}, "amorphous SiO₂": {"valence": -4.23, "conduction": 3.24}, "amorphous HfO₂": {"valence": -3.47, "conduction": 2.09}}, "HISS": {"Si₀.₇₅Ge₀.₂₅": {"valence": 0.0, "conduction": 1.17}, "amorphous SiO₂": {"valence": -4.74, "conduction": 3.8}, "amorphous HfO₂": {"valence": -3.92, "conduction": 2.44}}, "TASK": {"Si₀.₇₅Ge₀.₂₅": {"valence": 0.0, "conduction": 0.84}, "amorphous SiO₂": {"valence": -4.0, "conduction": 4.49}, "amorphous HfO₂": {"valence": -3.2, "conduction": 2.12}}, "r²SCAN": {"Si₀.₇₅Ge₀.₂₅": {"valence": 0.0, "conduction": 0.57}, "amorphous SiO₂": {"valence": -3.61, "conduction": 2.75}, "amorphous HfO₂": {"valence": -2.93, "conduction": 1.52}}, "G₀W₀ from HSE06, in the bulk crystal, on HSE06's scale, with no like correction to the defect's levels": {"known_error": "G₀W₀'s edges aren't shown to be better than the hybrids'. It has no vertex terms or vibrations, its gap of Si is 1.41 eV, or 26% over the 1.12 measured at room temperature, and a start from r²SCAN made seven crystals' gaps 6 to 15% narrower.", "Si₀.₇₅Ge₀.₂₅": {"valence": -0.55, "conduction": 0.63}}}, "lowest held charges as the Fermi level rises through the gap of Si₀.₇₅Ge₀.₂₅": {"HSE06": ["+1", "0", "−1"], "HISS": ["+1", "0", "−1"], "TASK": ["+1", "0", "−1"], "r²SCAN": ["+1", "0", "−1"]}, "charge_transition_levels": [{"charges": "+1/0", "eV": {"HSE06": 0.53, "HISS": 0.75, "TASK": 0.33, "r²SCAN": 0.26}, "against Si₀.₇₅Ge₀.₂₅": {"in the gap": ["HSE06", "HISS", "TASK", "r²SCAN"]}, "in_HSE06": {"both_charges_can_be_the_lowest": true, "mass_weighted_distortion_angstrom_root_u": 1.6, "from the edges of Si₀.₇₅Ge₀.₂₅, eV": {"over_valence": 0.53, "under_conduction": 0.38}, "from the edges of amorphous SiO₂, eV": {"over_valence": 4.76, "under_conduction": 2.71}, "from the edges of amorphous HfO₂, eV": {"over_valence": 4.0, "under_conduction": 1.55}, "at the fixed atoms of charge +1": {"vertical_level_eV": 0.65, "relaxation_energy_eV": 0.12}, "at the fixed atoms of charge 0": {"vertical_level_eV": 0.41, "relaxation_energy_eV": 0.12}, "eV in a cell of twice the area": 0.61}}, {"charges": "0/−1", "eV": {"HSE06": 0.56, "HISS": 0.84, "TASK": 0.58, "r²SCAN": 0.44}, "against Si₀.₇₅Ge₀.₂₅": {"in the gap": ["HSE06", "HISS", "TASK", "r²SCAN"]}, "in_HSE06": {"both_charges_can_be_the_lowest": true, "mass_weighted_distortion_angstrom_root_u": 5.7, "note": "The two charges differ in their bonds, so the distortion and any relaxation energy include that rebonding, which may have a barrier.", "from the edges of Si₀.₇₅Ge₀.₂₅, eV": {"over_valence": 0.56, "under_conduction": 0.36}, "from the edges of amorphous SiO₂, eV": {"over_valence": 4.79, "under_conduction": 2.69}, "from the edges of amorphous HfO₂, eV": {"over_valence": 4.02, "under_conduction": 1.53}, "eV in a cell of twice the area": 0.52}}], "U = E(q+1) + E(q−1) − 2E(q), in eV, by q": {"0": {"HSE06": 0.02, "HISS": 0.09}}, "charge_states": [{"charge": "+1", "formation_energy_eV": {"HSE06": 1.02, "HISS": 0.88, "r²SCAN": 1.18}, "in_HSE06": {"net_spin_moment_mu_B": 0, "atoms": [{"atom": "H290", "bonds_angstrom": {"Si77": 1.602, "Si66": 1.622}, "bond_angles_degrees": [168.1], "iao_charge": -0.14}, {"atom": "Si66", "bonds_angstrom": {"H290": 1.622, "Si63": 2.331, "Si76": 2.342, "Si58": 2.362}, "bond_angles_degrees": [97.3, 100.0, 109.0, 113.8, 115.4, 118.1], "iao_charge_in_the_clean_stack": 0.01}, {"atom": "Si77", "bonds_angstrom": {"H290": 1.602, "Si85": 2.339, "Si82": 2.34, "Si69": 2.343}, "bond_angles_degrees": [96.7, 102.3, 103.4, 114.4, 117.0, 118.2], "iao_charge": 0.23, "iao_charge_in_the_clean_stack": 0.01}], "new_bonds_angstrom": {"Si66–H290": 1.62, "Si77–H290": 1.6}, "broken_bonds_angstrom": {"Si66–Si77": 3.21}, "largest_move_of_a_host_atom_angstrom": {"within 5 Å": 0.42, "beyond": 0.11}, "localised_orbitals": [{"eV": 0.61, "spin": "both", "filling": 0.0, "share_on_the_near_atoms": 0.65, "largest_shares": {"Si66": 0.18, "H290": 0.11}}], "included_correction_for_periodic_images_eV": -0.06, "near_atoms_angstrom": {"H290": [-0.1, -0.04, 0.02], "Si77": [0.93, -0.9, 0.9], "Si66": [-0.87, 0.96, -1.0], "Si82": [-0.67, -2.15, 2.06], "Si76": [-2.03, 2.2, 0.6], "Si69": [2.1, -2.1, -0.74], "Si85": [2.09, 0.73, 2.11], "Si58": [-2.08, -0.62, -2.28], "Si63": [0.72, 2.14, -2.23], "Ge74": [-1.98, -3.29, 0.4], "Ge81": [-3.37, 0.67, 1.77], "Si90": [-2.3, -0.88, 3.15], "Ge80": [3.39, 2.08, 0.58], "Si65": [-3.4, -2.0, -0.96], "Si61": [0.72, -3.37, -2.18], "Si71": [2.04, 3.45, -0.81], "Ge62": [3.41, -0.67, -2.17]}}, "change of HSE06's formation energy in a cell of twice the area, eV": 0.01, "higher_forms_without_the_electronic_search": {"r²SCAN": [{"eV_higher": 0.04, "net_spin_moment_mu_B": 0, "new_bonds_angstrom": {"Si66–H290": 1.62, "Si76–H290": 1.59}, "broken_bonds_angstrom": {"Si66–Si76": 3.13}}, {"eV_higher": 0.08, "net_spin_moment_mu_B": 0, "new_bonds_angstrom": {"Si63–H290": 1.6, "Si66–H290": 1.6}, "broken_bonds_angstrom": {"Si63–Si66": 3.16}}, {"eV_higher": 0.18, "net_spin_moment_mu_B": 0, "new_bonds_angstrom": {"Si77–H290": 1.64, "Si85–H290": 1.58}, "broken_bonds_angstrom": {"Si77–Si85": 3.17}}, {"eV_higher": 0.74, "net_spin_moment_mu_B": 0, "new_bonds_angstrom": {"Si63–H290": 1.56}, "broken_bonds_angstrom": {"Si52–Si63": 2.69}}]}}, {"charge": "0", "formation_energy_eV": {"HSE06": 1.56, "HISS": 1.63, "r²SCAN": 1.44}, "in_HSE06": {"net_spin_moment_mu_B": 1, "atoms": [{"atom": "H290", "bonds_angstrom": {"Si66": 1.647, "Si77": 1.665}, "bond_angles_degrees": [175.6], "iao_charge": -0.1}, {"atom": "Si66", "bonds_angstrom": {"H290": 1.647, "Si63": 2.314, "Si76": 2.315, "Si58": 2.344}, "bond_angles_degrees": [98.6, 102.6, 106.3, 114.0, 114.9, 117.5], "iao_charge": 0.05, "iao_charge_in_the_clean_stack": 0.01}, {"atom": "Si77", "bonds_angstrom": {"H290": 1.665, "Si82": 2.31, "Si69": 2.317, "Si85": 2.321}, "bond_angles_degrees": [98.9, 100.1, 100.6, 114.8, 118.1, 118.4], "iao_charge": 0.04, "iao_charge_in_the_clean_stack": 0.01}], "new_bonds_angstrom": {"Si66–H290": 1.65, "Si77–H290": 1.66}, "broken_bonds_angstrom": {"Si66–Si77": 3.31}, "largest_move_of_a_host_atom_angstrom": {"within 5 Å": 0.51, "beyond": 0.19}, "hirshfeld_spins": {"Si77": 0.25, "Si66": 0.22}, "hyperfine_couplings_MHz": [{"atom": "Si66", "isotope": "Si-29", "isotropic": -197.7, "principal_values": [-267.9, -162.8, -162.3]}, {"atom": "Si77", "isotope": "Si-29", "isotropic": -173.3, "principal_values": [-251.4, -134.5, -134.0]}, {"atom": "H290", "isotope": "H-1", "isotropic": -71.7, "principal_values": [-90.2, -89.8, -35.1]}, {"atom": "Si82", "isotope": "Si-29", "isotropic": 11.5, "principal_values": [10.7, 11.1, 12.7]}], "localised_orbitals": [{"eV": 0.47, "spin": "up", "filling": 1.0, "share_on_the_near_atoms": 0.67, "largest_shares": {"Si77": 0.2, "H290": 0.11}}], "included_correction_for_periodic_images_eV": 0.0, "near_atoms_angstrom": {"H290": [0.0, 0.0, 0.0], "Si66": [-0.86, 0.96, -1.02], "Si77": [0.98, -0.94, 0.96], "Si76": [-2.02, 2.19, 0.56], "Si69": [2.1, -2.1, -0.7], "Si82": [-0.62, -2.17, 2.09], "Si85": [2.13, 0.7, 2.14], "Si58": [-2.08, -0.59, -2.28], "Si63": [0.69, 2.16, -2.25], "Ge81": [-3.34, 0.66, 1.75], "Ge74": [-1.96, -3.28, 0.43], "Si90": [-2.28, -0.91, 3.13], "Ge80": [3.38, 2.07, 0.58], "Si65": [-3.38, -1.99, -0.96], "Si61": [0.73, -3.35, -2.16], "Ge62": [3.4, -0.68, -2.15], "Si71": [2.03, 3.44, -0.82]}}, "change of HSE06's formation energy in a cell of twice the area, eV": 0.08, "higher_forms_without_the_electronic_search": {"r²SCAN": [{"eV_higher": 0.14, "net_spin_moment_mu_B": 1, "new_bonds_angstrom": {"Si66–H290": 1.66, "Si76–H290": 1.62}, "broken_bonds_angstrom": {"Si66–Si76": 3.26}}, {"eV_higher": 0.18, "net_spin_moment_mu_B": 1, "new_bonds_angstrom": {"Si69–H290": 1.62, "Si77–H290": 1.65}, "broken_bonds_angstrom": {"Si69–Si77": 3.28}}, {"eV_higher": 0.27, "net_spin_moment_mu_B": 1, "new_bonds_angstrom": {"Si76–H290": 1.59}, "broken_bonds_angstrom": {"Si67–Si76": 2.66}}, {"eV_higher": 0.38, "net_spin_moment_mu_B": 1, "new_bonds_angstrom": {"Si66–H290": 1.58}}, {"eV_higher": 0.46, "net_spin_moment_mu_B": 1, "new_bonds_angstrom": {"Si63–H290": 1.6}}, {"eV_higher": 0.5, "net_spin_moment_mu_B": 1, "new_bonds_angstrom": {"Si77–H290": 1.63}}]}}, {"charge": "−1", "formation_energy_eV": {"HSE06": 2.11, "HISS": 2.47, "r²SCAN": 1.88}, "in_HSE06": {"net_spin_moment_mu_B": 0, "atoms": [{"atom": "H290", "bonds_angstrom": {"Si66": 1.623}, "iao_charge": -0.23}], "new_bonds_angstrom": {"Si66–H290": 1.62}, "largest_move_of_a_host_atom_angstrom": {"within 5 Å": 0.44, "beyond": 0.08}, "included_correction_for_periodic_images_eV": -0.07, "near_atoms_angstrom": {"Si66": [-0.4, 0.98, -0.49], "Si77": [0.74, -0.73, 0.68], "H290": [0.53, 1.87, 0.49], "Si58": [-1.9, -0.48, -2.12], "Si82": [-0.66, -2.09, 1.97], "Si85": [2.05, 0.7, 2.03], "Si69": [2.05, -2.08, -0.72], "Si76": [-2.05, 2.2, 0.61], "Si63": [0.7, 2.13, -2.21], "Ge74": [-2.01, -3.27, 0.38], "Ge81": [-3.41, 0.68, 1.77], "Si90": [-2.31, -0.9, 3.1], "Ge80": [3.38, 2.08, 0.56], "Si65": [-3.35, -1.94, -1.02], "Si61": [0.72, -3.36, -2.19], "Ge62": [3.4, -0.69, -2.15], "Si71": [2.04, 3.46, -0.84]}}, "change of HSE06's formation energy in a cell of twice the area, eV": 0.05, "higher_forms_without_the_electronic_search": {"r²SCAN": [{"eV_higher": 0.14, "net_spin_moment_mu_B": 0, "new_bonds_angstrom": {"Si71–H290": 1.64}}, {"eV_higher": 0.19, "net_spin_moment_mu_B": 0, "new_bonds_angstrom": {"Si77–H290": 1.62}}, {"eV_higher": 0.26, "net_spin_moment_mu_B": 0, "new_bonds_angstrom": {"Si63–H290": 1.65}}, {"eV_higher": 0.46, "net_spin_moment_mu_B": 0, "new_bonds_angstrom": {"Si66–H290": 1.67, "Si77–H290": 1.69}, "broken_bonds_angstrom": {"Si66–Si77": 3.36}}, {"eV_higher": 0.65, "net_spin_moment_mu_B": 0, "new_bonds_angstrom": {"Si69–H290": 1.65, "Si77–H290": 1.67}, "broken_bonds_angstrom": {"Si69–Si77": 3.32}}, {"eV_higher": 0.73, "net_spin_moment_mu_B": 0, "new_bonds_angstrom": {"Ge80–H290": 1.54}, "broken_bonds_angstrom": {"Ge80–Si85": 3.9}}]}}], "agreement_of_the_functionals": {"formation_energies_of_one_sign": "3 of 3"}, "run_times": ["r²SCAN relaxation in our DFT code, 21 runs (289 to 290 atoms): 197 to 1,756 s each on 16 vCPUs (AMD EPYC, AMD EPYC 9755, Intel Xeon, Intel Xeon 6975P-C, Intel Xeon Platinum 8175M, Intel Xeon Platinum 8375C).", "search of the defect's forms with the learned potential PET-MAD, 2 runs (290 atoms): 393 to 401 s each on 16 vCPUs (AMD EPYC, Intel Xeon).", "r²SCAN single point with a search for lower states in our DFT code, 4 runs (289 to 290 atoms): 241 to 848 s each on 32 vCPUs (AMD EPYC, Intel Xeon).", "r²SCAN rough single points on the proposed forms in our DFT code, 6 runs (290 atoms): 174 to 387 s each on 16 vCPUs (AMD EPYC, Intel Xeon, Intel Xeon 6975P-C).", "r²SCAN relaxation in our DFT code, 10 runs (290 atoms): 186 to 1,131 s each on 32 vCPUs (AMD EPYC, AMD EPYC 9755, Intel Xeon).", "relaxations with a learned potential, and not DFT, 6 runs (290 atoms): 6 to 11 s each on one shared H100.", "HSE06 relaxation in our DFT code, 5 runs (289 to 290 atoms): 426 to 712 s each on 32 vCPUs (AMD EPYC).", "HSE06 single point with a search for lower states in our DFT code (289 atoms): 87 s on one H200.", "HSE06 single point with a search for lower states in our DFT code, 5 runs (290 atoms): 70 to 80 s each on one H100.", "HISS single point with a search for lower states in our DFT code, 4 runs (289 to 290 atoms): 95 to 105 s each on one H100.", "TASK single point with a search for lower states in our DFT code, 3 runs (290 atoms): 21 to 22 s each on one H100.", "TASK single point with a search for lower states in our DFT code (289 atoms): 222 s on 32 vCPUs (AMD EPYC).", "r²SCAN relaxation in our DFT code (289 atoms): 23 s on one H100.", "HSE06 relaxation in our DFT code, 4 runs (578 to 579 atoms): 82 to 198 s each on one H100."]}